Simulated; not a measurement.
{"series": "On surfaces of HfO₂ that end in a halide, a metal atom takes 2 Br in exchange for the surface's halide", "what_changes": "the face or the site", "about": "These values are gathered from the members' own records, and the series may have further members that aren't given here. A pair of members is compared in the methods that have both. The methods disagree on it if two put it in opposite orders, each by more than any stated margin, and it's otherwise too close to tell if one is within that margin. Signs are counted likewise. A percentage is null where the mean size is within the margin. Agreement between methods doesn't show that they're right.", "quantities": [{"quantity": "the energy to take up the last ligand from its acid, in eV", "methods_and_checks": ["A model of a step in thermal atomic layer etching. Materials and reagents are varied systematically, so this pair needn't be a known or workable etch. Each value is the energy of its equation's right side less the left, so a large positive one is a very unfavourable step. What isn't in square brackets is a gas. Each gas is the one written molecule, though some would condense or form dimers, as those of Al and Ga do strongly. Plane-wave PAW DFT, with no zero-point terms. Learned potentials proposed the structures, r²SCAN+rVV10 converged them, and any other method is a single point on those. RPBE has no dispersion term, so can put a state that dispersion binds, as it does a large adsorbed molecule, far too high. This sort missed our check against the temperatures at which chlorosilanes and TiCl₄ begin to etch fluoride powders, which tests only an order. Over 17 cases, the energy of an atom's whole removal from one flat face in r²SCAN+rVV10 put 28 of 38 like pairs (74%) in the measured order, where the mark was 75% and chance gives 50%. Those cases rest on seven slabs, and no other ligand or sort of surface was tested. With two or more ligands on the atom, one search alone can miss a far lower form. "], "members": [{"member": "amorphous HfO₂ with 6.7 F per nm²", "note": "[Hf with 1 Br] + HBr → [Hf with 2 Br] + HF. It starts from a rebuilt surface, 0.21 eV below the prepared one in r²SCAN+rVV10, in which the Hf atom has 5 F and 1 O as neighbours. An O and an F beside that atom have traded sites. The whole face can rebuild to a lower form. Its own record lists a doubt.", "r²SCAN+rVV10": 0.24, "HSE06-D3(BJ)": 0.02, "rev-vdW-DF2": 0.23, "RPBE": 0.27, "ωB97M-V": 0.23}, {"member": "chlorinated monoclinic HfO₂(-111), with 9.2 Cl per nm²", "note": "[Hf with 1 Br] + HBr → [Hf with 2 Br] + HCl. It starts from a rebuilt surface, 0.76 eV below the prepared one in r²SCAN+rVV10, in which the Hf atom has already come out onto the surface, 3.2 Å from its site, and has 5 Cl and 1 O as neighbours. Some O and Cl have also changed sites. Its own record lists a doubt.", "r²SCAN+rVV10": 0.01, "HSE06-D3(BJ)": -0.04, "rev-vdW-DF2": 0.02, "RPBE": 0.04, "ωB97M-V": 0.0}, {"member": "fluorinated monoclinic HfO₂(-111), with 18.3 F per nm²", "note": "[Hf with 1 Br] + HBr → [Hf with 2 Br] + HF. It starts from a rebuilt surface, 1.19 eV below the prepared one in r²SCAN+rVV10, in which the Hf atom has already come out onto the surface, 6.3 Å from its site, and has 6 F as neighbours. An O and an F have also traded sites 8 Å from that atom, which gives 0.2 eV of that gain. The whole face can rebuild to a lower form. Its own record lists a doubt.", "r²SCAN+rVV10": 0.26, "HSE06-D3(BJ)": 0.12, "rev-vdW-DF2": 0.29, "RPBE": 0.4, "ωB97M-V": 0.25}], "agreement": {"margin": 0.03, "all methods but RPBE": {"on_each_member's_sign": {"agree": 1, "disagree": 0, "too_close_to_tell": 2}, "on_each_pair's_order": {"agree": 2, "disagree": 0, "too_close_to_tell": 1}}, "all methods": {"on_each_member's_sign": {"agree": 1, "disagree": 1, "too_close_to_tell": 1}, "on_each_pair's_order": {"agree": 2, "disagree": 0, "too_close_to_tell": 1}}, "HSE06-D3(BJ) against r²SCAN+rVV10": {"on_each_member's_sign": {"agree": 1, "disagree": 0, "too_close_to_tell": 2}, "on_each_pair's_order": {"agree": 2, "disagree": 0, "too_close_to_tell": 1}, "mean_difference": -0.137, "mean_absolute_difference_as_percent_of_the_mean_size": 80.4, "mean_absolute_difference_in_changes_between_members_as_percent_of_their_mean_size": 68.0}, "rev-vdW-DF2 against r²SCAN+rVV10": {"on_each_member's_sign": {"agree": 2, "disagree": 0, "too_close_to_tell": 1}, "on_each_pair's_order": {"agree": 2, "disagree": 0, "too_close_to_tell": 1}, "mean_difference": 0.01, "mean_absolute_difference_as_percent_of_the_mean_size": 9.8, "mean_absolute_difference_in_changes_between_members_as_percent_of_their_mean_size": 16.0}, "ωB97M-V against r²SCAN+rVV10": {"on_each_member's_sign": {"agree": 2, "disagree": 0, "too_close_to_tell": 1}, "on_each_pair's_order": {"agree": 2, "disagree": 0, "too_close_to_tell": 1}, "mean_difference": -0.01, "mean_absolute_difference_as_percent_of_the_mean_size": 5.9, "mean_absolute_difference_in_changes_between_members_as_percent_of_their_mean_size": 0.0}, "RPBE against r²SCAN+rVV10": {"on_each_member's_sign": {"agree": 2, "disagree": 0, "too_close_to_tell": 1}, "on_each_pair's_order": {"agree": 2, "disagree": 0, "too_close_to_tell": 1}, "mean_difference": 0.0667, "mean_absolute_difference_as_percent_of_the_mean_size": 39.2, "mean_absolute_difference_in_changes_between_members_as_percent_of_their_mean_size": 44.0}}}, {"quantity": "the energy for the atom to leave with its ligands, in eV", "methods_and_checks": ["A model of a step in thermal atomic layer etching. Materials and reagents are varied systematically, so this pair needn't be a known or workable etch. Each value is the energy of its equation's right side less the left, so a large positive one is a very unfavourable step. What isn't in square brackets is a gas. Each gas is the one written molecule, though some would condense or form dimers, as those of Al and Ga do strongly. Plane-wave PAW DFT, with no zero-point terms. Learned potentials proposed the structures, r²SCAN+rVV10 converged them, and any other method is a single point on those. RPBE has no dispersion term, so can put a state that dispersion binds, as it does a large adsorbed molecule, far too high. This sort missed our check against the temperatures at which chlorosilanes and TiCl₄ begin to etch fluoride powders, which tests only an order. Over 17 cases, the energy of an atom's whole removal from one flat face in r²SCAN+rVV10 put 28 of 38 like pairs (74%) in the measured order, where the mark was 75% and chance gives 50%. Those cases rest on seven slabs, and no other ligand or sort of surface was tested. With two or more ligands on the atom, one search alone can miss a far lower form. "], "members": [{"member": "amorphous HfO₂ with 6.7 F per nm²", "note": "[Hf with 2 Br] → [vacancy] + HfF₂Br₂. It starts from a rebuilt surface, 0.21 eV below the prepared one in r²SCAN+rVV10, in which the Hf atom has 5 F and 1 O as neighbours. An O and an F beside that atom have traded sites. Around the vacancy, 1 of the surface's own O has changed site. That state's energy includes this, on which the methods can differ much. The whole face can rebuild to a lower form. Its own record lists a doubt.", "r²SCAN+rVV10": 4.48, "HSE06-D3(BJ)": 4.53, "rev-vdW-DF2": 3.67, "RPBE": 1.88, "ωB97M-V": 4.65}, {"member": "chlorinated monoclinic HfO₂(-111), with 9.2 Cl per nm²", "note": "[Hf with 2 Br] → [vacancy] + HfCl₂Br₂. It starts from a rebuilt surface, 0.76 eV below the prepared one in r²SCAN+rVV10, in which the Hf atom has already come out onto the surface, 3.2 Å from its site, and has 5 Cl and 1 O as neighbours. Some O and Cl have also changed sites. Around the vacancy, 1 of the surface's own O has changed site. That state's energy includes this, on which the methods can differ much. Its own record lists a doubt.", "r²SCAN+rVV10": 2.26, "HSE06-D3(BJ)": 2.59, "rev-vdW-DF2": 1.83, "RPBE": -0.07, "ωB97M-V": 2.53}, {"member": "fluorinated monoclinic HfO₂(-111), with 18.3 F per nm²", "note": "[Hf with 2 Br] → [vacancy] + HfF₂Br₂. It starts from a rebuilt surface, 1.19 eV below the prepared one in r²SCAN+rVV10, in which the Hf atom has already come out onto the surface, 6.3 Å from its site, and has 6 F as neighbours. An O and an F have also traded sites 8 Å from that atom, which gives 0.2 eV of that gain. The whole face can rebuild to a lower form. Its own record lists a doubt.", "r²SCAN+rVV10": 2.65, "HSE06-D3(BJ)": 2.59, "rev-vdW-DF2": 2.07, "RPBE": 0.73, "ωB97M-V": 2.78}], "agreement": {"margin": 0.03, "all methods but RPBE": {"on_each_member's_sign": {"agree": 3, "disagree": 0}, "on_each_pair's_order": {"agree": 2, "disagree": 0, "too_close_to_tell": 1}}, "all methods": {"on_each_member's_sign": {"agree": 2, "disagree": 1}, "on_each_pair's_order": {"agree": 2, "disagree": 0, "too_close_to_tell": 1}}, "HSE06-D3(BJ) against r²SCAN+rVV10": {"on_each_member's_sign": {"agree": 3, "disagree": 0}, "on_each_pair's_order": {"agree": 2, "disagree": 0, "too_close_to_tell": 1}, "mean_difference": 0.107, "mean_absolute_difference_as_percent_of_the_mean_size": 4.7, "mean_absolute_difference_in_changes_between_members_as_percent_of_their_mean_size": 17.6}, "rev-vdW-DF2 against r²SCAN+rVV10": {"on_each_member's_sign": {"agree": 3, "disagree": 0}, "on_each_pair's_order": {"agree": 3, "disagree": 0}, "mean_difference": -0.607, "mean_absolute_difference_as_percent_of_the_mean_size": 19.4, "mean_absolute_difference_in_changes_between_members_as_percent_of_their_mean_size": 17.1}, "ωB97M-V against r²SCAN+rVV10": {"on_each_member's_sign": {"agree": 3, "disagree": 0}, "on_each_pair's_order": {"agree": 3, "disagree": 0}, "mean_difference": 0.19, "mean_absolute_difference_as_percent_of_the_mean_size": 6.1, "mean_absolute_difference_in_changes_between_members_as_percent_of_their_mean_size": 6.3}, "RPBE against r²SCAN+rVV10": {"on_each_member's_sign": {"agree": 2, "disagree": 1}, "on_each_pair's_order": {"agree": 3, "disagree": 0}, "mean_difference": -2.28, "mean_absolute_difference_as_percent_of_the_mean_size": 72.9, "mean_absolute_difference_in_changes_between_members_as_percent_of_their_mean_size": 30.6}}}, {"quantity": "the energy of the whole removal from this site, in eV", "methods_and_checks": ["A model of a step in thermal atomic layer etching. Materials and reagents are varied systematically, so this pair needn't be a known or workable etch. Each value is the energy of its equation's right side less the left, so a large positive one is a very unfavourable step. What isn't in square brackets is a gas. Each gas is the one written molecule, though some would condense or form dimers, as those of Al and Ga do strongly. Plane-wave PAW DFT, with no zero-point terms. Learned potentials proposed the structures, r²SCAN+rVV10 converged them, and any other method is a single point on those. RPBE has no dispersion term, so can put a state that dispersion binds, as it does a large adsorbed molecule, far too high. This sort missed our check against the temperatures at which chlorosilanes and TiCl₄ begin to etch fluoride powders, which tests only an order. Over 17 cases, the energy of an atom's whole removal from one flat face in r²SCAN+rVV10 put 28 of 38 like pairs (74%) in the measured order, where the mark was 75% and chance gives 50%. Those cases rest on seven slabs, and no other ligand or sort of surface was tested. With two or more ligands on the atom, one search alone can miss a far lower form. "], "members": [{"member": "amorphous HfO₂ with 6.7 F per nm²", "note": "[surface] + 2 HBr → [vacancy] + HfF₂Br₂ + 2 HF. It starts from a rebuilt surface, 0.21 eV below the prepared one in r²SCAN+rVV10, in which the Hf atom has 5 F and 1 O as neighbours. An O and an F beside that atom have traded sites. Around the vacancy, 1 of the surface's own O has changed site. That state's energy includes this, on which the methods can differ much. The whole face can rebuild to a lower form. Its own record lists a doubt.", "r²SCAN+rVV10": 4.89, "HSE06-D3(BJ)": 4.48, "rev-vdW-DF2": 4.07, "RPBE": 2.41, "ωB97M-V": 5.03}, {"member": "chlorinated monoclinic HfO₂(-111), with 9.2 Cl per nm²", "note": "[surface] + 2 HBr → [vacancy] + HfCl₂Br₂ + 2 HCl. It starts from a rebuilt surface, 0.76 eV below the prepared one in r²SCAN+rVV10, in which the Hf atom has already come out onto the surface, 3.2 Å from its site, and has 5 Cl and 1 O as neighbours. Some O and Cl have also changed sites. Around the vacancy, 1 of the surface's own O has changed site. That state's energy includes this, on which the methods can differ much. Its own record lists a doubt.", "r²SCAN+rVV10": 2.27, "HSE06-D3(BJ)": 2.49, "rev-vdW-DF2": 1.87, "RPBE": 0.04, "ωB97M-V": 2.52}, {"member": "fluorinated monoclinic HfO₂(-111), with 18.3 F per nm²", "note": "[surface] + 2 HBr → [vacancy] + HfF₂Br₂ + 2 HF. It starts from a rebuilt surface, 1.19 eV below the prepared one in r²SCAN+rVV10, in which the Hf atom has already come out onto the surface, 6.3 Å from its site, and has 6 F as neighbours. An O and an F have also traded sites 8 Å from that atom, which gives 0.2 eV of that gain. The whole face can rebuild to a lower form. Its own record lists a doubt.", "r²SCAN+rVV10": 3.14, "HSE06-D3(BJ)": 2.8, "rev-vdW-DF2": 2.63, "RPBE": 1.47, "ωB97M-V": 3.23}], "agreement": {"margin": 0.03, "all methods but RPBE": {"on_each_member's_sign": {"agree": 3, "disagree": 0}, "on_each_pair's_order": {"agree": 3, "disagree": 0}}, "all methods": {"on_each_member's_sign": {"agree": 3, "disagree": 0}, "on_each_pair's_order": {"agree": 3, "disagree": 0}}, "HSE06-D3(BJ) against r²SCAN+rVV10": {"on_each_member's_sign": {"agree": 3, "disagree": 0}, "on_each_pair's_order": {"agree": 3, "disagree": 0}, "mean_difference": -0.177, "mean_absolute_difference_as_percent_of_the_mean_size": 9.4, "mean_absolute_difference_in_changes_between_members_as_percent_of_their_mean_size": 24.0}, "rev-vdW-DF2 against r²SCAN+rVV10": {"on_each_member's_sign": {"agree": 3, "disagree": 0}, "on_each_pair's_order": {"agree": 3, "disagree": 0}, "mean_difference": -0.577, "mean_absolute_difference_as_percent_of_the_mean_size": 16.8, "mean_absolute_difference_in_changes_between_members_as_percent_of_their_mean_size": 16.0}, "ωB97M-V against r²SCAN+rVV10": {"on_each_member's_sign": {"agree": 3, "disagree": 0}, "on_each_pair's_order": {"agree": 3, "disagree": 0}, "mean_difference": 0.16, "mean_absolute_difference_as_percent_of_the_mean_size": 4.7, "mean_absolute_difference_in_changes_between_members_as_percent_of_their_mean_size": 6.1}, "RPBE against r²SCAN+rVV10": {"on_each_member's_sign": {"agree": 3, "disagree": 0}, "on_each_pair's_order": {"agree": 3, "disagree": 0}, "mean_difference": -2.13, "mean_absolute_difference_as_percent_of_the_mean_size": 61.9, "mean_absolute_difference_in_changes_between_members_as_percent_of_their_mean_size": 30.9}}}, {"quantity": "the energy to take up the last ligand from another reagent, in eV", "methods_and_checks": ["A model of a step in thermal atomic layer etching. Materials and reagents are varied systematically, so this pair needn't be a known or workable etch. Each value is the energy of its equation's right side less the left, so a large positive one is a very unfavourable step. What isn't in square brackets is a gas. Each gas is the one written molecule, though some would condense or form dimers, as those of Al and Ga do strongly. Plane-wave PAW DFT, with no zero-point terms. Learned potentials proposed the structures, r²SCAN+rVV10 converged them, and any other method is a single point on those. RPBE has no dispersion term, so can put a state that dispersion binds, as it does a large adsorbed molecule, far too high. This sort missed our check against the temperatures at which chlorosilanes and TiCl₄ begin to etch fluoride powders, which tests only an order. Over 17 cases, the energy of an atom's whole removal from one flat face in r²SCAN+rVV10 put 28 of 38 like pairs (74%) in the measured order, where the mark was 75% and chance gives 50%. Those cases rest on seven slabs, and no other ligand or sort of surface was tested. With two or more ligands on the atom, one search alone can miss a far lower form. "], "members": [{"member": "amorphous HfO₂ with 6.7 F per nm²", "note": "[Hf with 1 Br] + SiBr₄ → [Hf with 2 Br] + SiFBr₃. It starts from a rebuilt surface, 0.21 eV below the prepared one in r²SCAN+rVV10, in which the Hf atom has 5 F and 1 O as neighbours. An O and an F beside that atom have traded sites. The whole face can rebuild to a lower form. Its own record lists a doubt.", "r²SCAN+rVV10": -0.31, "HSE06-D3(BJ)": -0.39, "rev-vdW-DF2": -0.25, "RPBE": -0.19, "ωB97M-V": -0.31}, {"member": "fluorinated monoclinic HfO₂(-111), with 18.3 F per nm²", "note": "[Hf with 1 Br] + SiBr₄ → [Hf with 2 Br] + SiFBr₃. It starts from a rebuilt surface, 1.19 eV below the prepared one in r²SCAN+rVV10, in which the Hf atom has already come out onto the surface, 6.3 Å from its site, and has 6 F as neighbours. An O and an F have also traded sites 8 Å from that atom, which gives 0.2 eV of that gain. The whole face can rebuild to a lower form. Its own record lists a doubt.", "r²SCAN+rVV10": -0.28, "HSE06-D3(BJ)": -0.29, "rev-vdW-DF2": -0.19, "RPBE": -0.06, "ωB97M-V": -0.29}], "agreement": {"margin": 0.03, "all methods but RPBE": {"on_each_member's_sign": {"agree": 2, "disagree": 0}, "on_each_pair's_order": {"agree": 0, "disagree": 0, "too_close_to_tell": 1}}, "all methods": {"on_each_member's_sign": {"agree": 2, "disagree": 0}, "on_each_pair's_order": {"agree": 0, "disagree": 0, "too_close_to_tell": 1}}, "HSE06-D3(BJ) against r²SCAN+rVV10": {"on_each_member's_sign": {"agree": 2, "disagree": 0}, "on_each_pair's_order": {"agree": 0, "disagree": 0, "too_close_to_tell": 1}, "mean_difference": -0.045, "mean_absolute_difference_as_percent_of_the_mean_size": 15.3, "mean_absolute_difference_in_changes_between_members_as_percent_of_their_mean_size": null}, "rev-vdW-DF2 against r²SCAN+rVV10": {"on_each_member's_sign": {"agree": 2, "disagree": 0}, "on_each_pair's_order": {"agree": 0, "disagree": 0, "too_close_to_tell": 1}, "mean_difference": 0.075, "mean_absolute_difference_as_percent_of_the_mean_size": 25.4, "mean_absolute_difference_in_changes_between_members_as_percent_of_their_mean_size": null}, "ωB97M-V against r²SCAN+rVV10": {"on_each_member's_sign": {"agree": 2, "disagree": 0}, "on_each_pair's_order": {"agree": 0, "disagree": 0, "too_close_to_tell": 1}, "mean_difference": -0.005, "mean_absolute_difference_as_percent_of_the_mean_size": 1.7, "mean_absolute_difference_in_changes_between_members_as_percent_of_their_mean_size": null}, "RPBE against r²SCAN+rVV10": {"on_each_member's_sign": {"agree": 2, "disagree": 0}, "on_each_pair's_order": {"agree": 0, "disagree": 0, "too_close_to_tell": 1}, "mean_difference": 0.17, "mean_absolute_difference_as_percent_of_the_mean_size": 57.6, "mean_absolute_difference_in_changes_between_members_as_percent_of_their_mean_size": null}}}, {"quantity": "the energy of the whole removal from this site by that reagent, in eV", "methods_and_checks": ["A model of a step in thermal atomic layer etching. Materials and reagents are varied systematically, so this pair needn't be a known or workable etch. Each value is the energy of its equation's right side less the left, so a large positive one is a very unfavourable step. What isn't in square brackets is a gas. Each gas is the one written molecule, though some would condense or form dimers, as those of Al and Ga do strongly. Plane-wave PAW DFT, with no zero-point terms. Learned potentials proposed the structures, r²SCAN+rVV10 converged them, and any other method is a single point on those. RPBE has no dispersion term, so can put a state that dispersion binds, as it does a large adsorbed molecule, far too high. This sort missed our check against the temperatures at which chlorosilanes and TiCl₄ begin to etch fluoride powders, which tests only an order. Over 17 cases, the energy of an atom's whole removal from one flat face in r²SCAN+rVV10 put 28 of 38 like pairs (74%) in the measured order, where the mark was 75% and chance gives 50%. Those cases rest on seven slabs, and no other ligand or sort of surface was tested. With two or more ligands on the atom, one search alone can miss a far lower form. "], "members": [{"member": "amorphous HfO₂ with 6.7 F per nm²", "note": "[surface] + 2 SiBr₄ → [vacancy] + HfF₂Br₂ + 2 SiFBr₃. It starts from a rebuilt surface, 0.21 eV below the prepared one in r²SCAN+rVV10, in which the Hf atom has 5 F and 1 O as neighbours. An O and an F beside that atom have traded sites. Around the vacancy, 1 of the surface's own O has changed site. That state's energy includes this, on which the methods can differ much. The whole face can rebuild to a lower form. Its own record lists a doubt.", "r²SCAN+rVV10": 3.79, "HSE06-D3(BJ)": 3.68, "rev-vdW-DF2": 3.11, "RPBE": 1.5, "ωB97M-V": 3.96}, {"member": "fluorinated monoclinic HfO₂(-111), with 18.3 F per nm²", "note": "[surface] + 2 SiBr₄ → [vacancy] + HfF₂Br₂ + 2 SiFBr₃. It starts from a rebuilt surface, 1.19 eV below the prepared one in r²SCAN+rVV10, in which the Hf atom has already come out onto the surface, 6.3 Å from its site, and has 6 F as neighbours. An O and an F have also traded sites 8 Å from that atom, which gives 0.2 eV of that gain. The whole face can rebuild to a lower form. Its own record lists a doubt.", "r²SCAN+rVV10": 2.04, "HSE06-D3(BJ)": 2.0, "rev-vdW-DF2": 1.67, "RPBE": 0.56, "ωB97M-V": 2.16}], "agreement": {"margin": 0.03, "all methods but RPBE": {"on_each_member's_sign": {"agree": 2, "disagree": 0}, "on_each_pair's_order": {"agree": 1, "disagree": 0}}, "all methods": {"on_each_member's_sign": {"agree": 2, "disagree": 0}, "on_each_pair's_order": {"agree": 1, "disagree": 0}}, "HSE06-D3(BJ) against r²SCAN+rVV10": {"on_each_member's_sign": {"agree": 2, "disagree": 0}, "on_each_pair's_order": {"agree": 1, "disagree": 0}, "mean_difference": -0.075, "mean_absolute_difference_as_percent_of_the_mean_size": 2.6, "mean_absolute_difference_in_changes_between_members_as_percent_of_their_mean_size": 4.0}, "rev-vdW-DF2 against r²SCAN+rVV10": {"on_each_member's_sign": {"agree": 2, "disagree": 0}, "on_each_pair's_order": {"agree": 1, "disagree": 0}, "mean_difference": -0.525, "mean_absolute_difference_as_percent_of_the_mean_size": 18.0, "mean_absolute_difference_in_changes_between_members_as_percent_of_their_mean_size": 17.7}, "ωB97M-V against r²SCAN+rVV10": {"on_each_member's_sign": {"agree": 2, "disagree": 0}, "on_each_pair's_order": {"agree": 1, "disagree": 0}, "mean_difference": 0.145, "mean_absolute_difference_as_percent_of_the_mean_size": 5.0, "mean_absolute_difference_in_changes_between_members_as_percent_of_their_mean_size": 2.9}, "RPBE against r²SCAN+rVV10": {"on_each_member's_sign": {"agree": 2, "disagree": 0}, "on_each_pair's_order": {"agree": 1, "disagree": 0}, "mean_difference": -1.89, "mean_absolute_difference_as_percent_of_the_mean_size": 64.7, "mean_absolute_difference_in_changes_between_members_as_percent_of_their_mean_size": 46.3}}}]}